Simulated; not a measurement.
{"formula": "SbTeI", "space_group": "C2/m", "property": "the gap and the moments in HISS, a hybrid with two range separations", "method": {"name": "a middle-range hybrid, starting from the crystal as relaxed in r²SCAN+rVV10", "program": "dft", "run_in": "HISS", "in_general": "HISS has exact exchange only at middle range (Lucero et al., 2012). Spin–orbit coupling and zero-point motion are left out. Allowing for those, in our tests it usually beat HSE06 in main-group semiconductors above 1.5 eV (tetrahedral ones mostly within 0.3), copper and silver halides, and wide-gap ionic crystals, though there it stays too narrow. Narrower gaps were too wide, and transition-metal oxides' by up to 3 eV. The DFT code gives the levels and the moments, and our own scripts find the band edges among them.", "caveats": ["Spin–orbit coupling, which is left out, may narrow this gap. In our tests on 207 iodides, pooled over methods from PBE and r²SCAN to hybrids and G₀W₀, it took 0.2 eV off the gap in the median, and up to 0.5.", "The authors of HISS fitted its three parameters partly to the band gaps of a small set of solids, and this crystal may have been among them.", "It is sometimes given in P-1, a subgroup of this structure's C2/m."]}, "notes": ["The DFT code calculated the crystal as relaxed in r²SCAN+rVV10, with no atom moved, in HISS, which has exact exchange only at middle range, on PBE: at most 36%, where two electrons are 0.8 Å apart, and none where they meet or are far apart."], "values": {"band_gap_by_HISS_in_eV": 1.35, "excess_of_the_least_direct_gap_over_the_band_gap_by_HISS_in_eV": 0.44}, "structure": {"cell": {"a": 13.865, "b": 4.25, "c": 9.355, "beta": 129.02}, "sites": [["Sb", "4i", 0.1322, 0, 0.2553], ["Te", "4i", 0.1761, 0, 0.5955], ["I", "4i", 0.4193, 0, 0.1359]], "relaxed_in": "r²SCAN+rVV10", "starting_structure": "a measured one from the Crystallography Open Database"}, "notes_on_the_results": {"notes": ["Band gap (HISS): 1.35 eV, indirect, from a point near k = (0, 0.15, 0) to a point near k = (0.27, 0, 0.38). The least direct gap is 1.79 eV, at a point near k = (0.34, 0, 0.35). Spin–orbit coupling, which is left out, may narrow this gap. In our tests on 207 iodides, pooled over methods from PBE and r²SCAN to hybrids and G₀W₀, it took 0.2 eV off the gap in the median, and up to 0.5. r²SCAN+rVV10's own gap is 0.92 eV, and its least direct gap is 1.30 eV. Here k is in the reciprocal axes of the conventional cell."]}, "run_times": {"this_calculation": ["HISS single point with band energies (6 atoms, 81 k-points, bands at 7 k-points): 2.3 min on 16 vCPUs (Intel Xeon)."]}}